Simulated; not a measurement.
{"formula": "Ca4NiAg", "space_group": "C2/c", "property": "orbital make-up of the electronic states", "method": {"name": "r²SCAN, with Löwdin's projections of the states", "program": "our DFT code", "known_error": "In our tests on 61 crystals, our DFT code and VASP agreed within 0.05 eV on a centre and 1 point on a share nine times in ten, but another choice of orbitals often changes a share by 10 to 60% of itself, and typically moves a centre by 0.1 eV, or by 0.3 for an early metal's d and 0.7 for a metal's p."}, "notes": ["Our DFT code projects the states on free atoms' orbitals, made orthogonal by Löwdin's method, and our own script averages over energy, so counts and shares are approximate.", "A shell's centre is the mean energy of the middle 80% of its filled states, over all its element's atoms, and its marks are the means around their 10% and 90% points. Its count includes its share of the bonds, so a formally empty shell has one too.", "Energies are from the Fermi level, and states are counted down to −12 eV. A shell may have gaps between its marks, so its centre is a mean and needn't be a level. Weight in a distant band can pull a mark far out, and the centre too.", "Densities of states are of both spins, and are converged to about 5%, except beside narrow peaks and in dips. Those at the Fermi level are averaged over about 0.1 eV, so beside a steep edge they take in its tail.", "The empty d shell of Ca is projected on for the shares, and not for the counts.", "The d shell of Ca is wide enough to take in part of the neighbours' states, so its weight at the Fermi level can be too high."], "caution": "Some of these results are doubtful; see the notes after them.", "structure": {"cell": {"a": 9.338, "b": 13.731, "c": 6.519, "beta": 122.59}, "sites": [["Ca", "8f", 0.12, 0.1749, 0.0929], ["Ca", "8f", 0.2093, 0.4394, 0.2829], ["Ni", "4e", 0, 0.0016, 0.25], ["Ag", "4e", 0, 0.6351, 0.25]], "relaxed_in": "r²SCAN", "starting_structure": "a calculated one from the Alexandria database"}, "values": {"filled_shells": {"Ni 3d": {"electrons_per_atom": 9.2, "centre_eV": -1.54, "lower_mark_eV": -1.9, "upper_mark_eV": -1.1}, "Ag 4d": {"electrons_per_atom": 9.9, "centre_eV": -5.1, "lower_mark_eV": -5.2, "upper_mark_eV": -5.0}}, "states_at_the_fermi_level_per_eV_per_atom": 0.57, "mean_states_per_eV_per_atom_in_ranges_from_the_fermi_level": {"−1.5 to 0 eV": 0.89, "−0.3 to 0 eV": 0.58, "0 to 0.3 eV": 0.69, "0 to 1.5 eV": 0.97}, "shares_at_the_fermi_level_percent": {"Ca 3d": 51, "Ni 3d": 7, "Ag 4d": 1, "the rest": 41}, "states_at_the_fermi_level_per_eV_per_atom_of_its_element": {"Ca 3d": 0.43, "Ni 3d": 0.25, "Ag 4d": 0.023}}, "ground_state": {"method": "r²SCAN", "program": "our DFT code", "energy_above_hull_meV_per_atom": 61, "magnetic_order": "antiferromagnetic", "kind_of_order_is_decided_in_this_method": false}, "notes_on_the_results": {"notes": ["Within 1.5 eV of the Fermi level the density of states, per eV and atom and averaged over about 0.1 eV, is highest (2.17) at the lower end of that range. Within 1.5 eV of the Fermi level it is lowest (0.48) at −0.75 eV.", "The rest of the states lies in shells that aren't named, such as most elements' outer s, or in no orbital, as between the atoms. At the Fermi level it is so large that the named shells are a poor description. Most metals' empty p shells aren't projected on, so their neighbours' counts and shares take in part of that weight.", "The remaining notes are on the crystal's structure and ground state.", "The magnetic order is undecided, since the lowest states are too close to rank with confidence. DFT often gives a metal weak moments that the real one lacks, so this one's may not be real."]}, "run_times": {"this_property": ["Our DFT code, r²SCAN single point with density of states, 2 runs (24 atoms, 90 k-points, 450-point k-mesh for the density of states, spin-polarised): 3.9 to 4.4 min each on 16 vCPUs (AMD EPYC).", "Of these, the runs added for the analysis of the shells (methods run: r²SCAN) used 70 vCPU-minutes.", "Of these, the runs added for the analysis of the Fermi level (methods run: r²SCAN) used 62 vCPU-minutes.", "A calculation may also rest on runs that weren't added for it."]}}